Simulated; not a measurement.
{"formula": "Na5TbMo4O16", "space_group": "I4_1/a", "property": "dielectric response", "method": {"name": "r²SCAN perturbation theory, at 0 K", "program": "our DFT code", "known_error": "In our tests against measurements, in r²SCAN, electronic permittivities under 5, in transition metals' compounds, were typically 10% off (4 crystals), and static ones under 20 were 4% off (85, mostly measured at room temperature); in oxides with 4f in the core, three electronic ones were within 7% and four static ones under 30 were 1 to 22% off."}, "notes": ["The indices and the reflectance, at normal incidence, hold well below the gap and above the vibrations, and the polarisability is by Clausius and Mossotti's relation. A single permittivity is a mean over directions, and the single index and the reflectance follow from the mean electronic permittivity. The principal indices are listed lowest first, and the birefringence is their spread.", "Tensors have x along a and y in the plane of a and b, and a Born tensor is that of the atom at its site's listed position, with a row for each direction of the field. An element's sites are numbered in the structure's order.", "The listed frequencies are harmonic, at Γ and transverse, with each degenerate set given once. Stability away from Γ wasn't calculated.", "The remaining notes are on the crystal's structure and ground state.", "Tb is calculated as trivalent, with its 4f electrons held in the core, so their moment and levels are left out. Its PAW file is pslibrary's, regenerated with an added f projector that was set by agreement with VASP.", "Tb's filled 4f level can really lie above the anions' bands, and narrow the gap greatly.", "The gap in r²SCAN is usually too narrow, unless a real 4f level lies inside it."], "values": {"static_permittivity": 7.62, "electronic_permittivity": 3.13, "ionic_permittivity": 4.5, "refractive_index": 1.77, "principal_refractive_indices": [1.763, 1.763, 1.778], "birefringence": 0.015, "reflectance_below_the_gap": 0.077, "electronic_polarisability_Å3_per_formula_unit": 36.5, "static_permittivity_tensor": [[8.02, 0, 0], [0, 8.02, 0], [0, 0, 6.82]], "electronic_permittivity_tensor": [[3.11, 0, 0], [0, 3.11, 0], [0, 0, 3.16]], "born_charges_e": [{"site": "Na1", "mean": 1.21, "tensor": [[1.06, -0.12, 0], [0.12, 1.06, 0], [0, 0, 1.51]]}, {"site": "Na2", "mean": 1.2, "tensor": [[1.36, 0.03, 0.06], [-0.12, 1.14, -0.09], [0.16, -0.13, 1.11]]}, {"site": "Tb", "mean": 4.46, "tensor": [[4.61, 0.25, 0], [-0.25, 4.61, 0], [0, 0, 4.18]]}, {"site": "Mo", "mean": 4.05, "tensor": [[3.58, -0.16, -0.34], [0.22, 4.27, 0.23], [0.13, 0.71, 4.29]]}, {"site": "O1", "mean": -1.49, "tensor": [[-1.97, 0.4, 0.83], [0.37, -0.97, -0.27], [1.0, -0.13, -1.53]]}, {"site": "O2", "mean": -1.85, "tensor": [[-2.3, 0.07, -1.38], [0, -1.07, 0.09], [-1.35, 0.09, -2.19]]}, {"site": "O3", "mean": -1.84, "tensor": [[-0.95, -0.42, -0.34], [-0.48, -3.13, -0.62], [-0.09, -0.51, -1.45]]}, {"site": "O4", "mean": -1.48, "tensor": [[-0.8, 0, -0.22], [-0.02, -1.97, -1.03], [-0.11, -1.07, -1.65]]}], "infrared_active_frequencies_cm-1": [87, 97, 98, 118, 120, 123, 127, 139, 156, 171, 172, 183, 186, 190, 192, 201, 215, 233, 240, 252, 290, 298, 322, 336, 360, 361, 382, 389, 399, 401, 769, 794, 802, 833, 849, 896, 928, 929], "permittivity_that_each_adds": [0.09, 0.15, 0.0, 0.11, 0.01, 0.0, 0.04, 0.02, 1.02, 0.22, 0.04, 0.05, 0.27, 0.14, 0.62, 0.01, 0.08, 0.2, 0.1, 0.07, 0.05, 0.05, 0.17, 0.03, 0.01, 0.02, 0.0, 0.0, 0.06, 0.02, 0.37, 0.27, 0.01, 0.13, 0.04, 0.0, 0.01, 0.02], "other_optical_frequencies_cm-1": [69, 75, 76, 78, 84, 88, 96, 108, 114, 114, 115, 121, 129, 142, 147, 149, 159, 160, 163, 166, 173, 175, 176, 186, 187, 188, 188, 197, 199, 204, 206, 220, 223, 240, 243, 244, 245, 245, 250, 251, 279, 313, 333, 339, 340, 342, 347, 355, 357, 370, 371, 376, 379, 382, 397, 398, 400, 408, 410, 422, 756, 774, 780, 806, 813, 833, 846, 848, 869, 878, 882, 902, 925, 933, 933, 935], "highest_polar_longitudinal_frequency_cm-1": 950}, "structure": {"origin_choice": 2, "cell": {"a": 11.396, "c": 11.337}, "sites": [["Na", "4a", 0, 0.25, 0.125], ["Na", "16f", 0.1209, 0.0458, 0.8436], ["Tb", "4b", 0, 0.25, 0.625], ["Mo", "16f", 0.0937, 0.0682, 0.3623], ["O", "16f", 0.0302, 0.3981, 0.275], ["O", "16f", 0.0611, 0.363, 0.7897], ["O", "16f", 0.0829, 0.4299, 0.5614], ["O", "16f", 0.1803, 0.4655, 0.9809]], "relaxed_in": "r²SCAN", "starting_structure": "a measured one from the Crystallography Open Database"}, "ground_state": {"method": "r²SCAN", "program": "our DFT code", "energy_above_hull_meV_per_atom": 0, "magnetic_order_without_4f_moments": "none"}, "notes_on_the_results": {"notes": ["Of the 4.50 that the ions add to the mean permittivity, 1.02 comes from the vibration at 156 cm⁻¹ (kinetic energy 42% O, 27% Tb and 24% Na), 0.62 from that at 192 cm⁻¹ (52% Na and 38% O) and 0.37 from that at 769 cm⁻¹ (78% O and 22% Mo). The lowest vibration that adds 0.1 or more is at 97 cm⁻¹ (40% O, 25% Na, 24% Mo and 11% Tb), and adds 0.15. The polar vibrations' mean frequency, weighted by what each adds and taken over inverse squares, is 190 cm⁻¹. That leaves out those under 97 cm⁻¹, which together add only 0.09.", "The lowest optical vibration's kinetic energy is 36% Mo, 33% O and 26% Tb, and the highest one's 91% O.", "The structure's symmetry forbids piezoelectricity."]}, "run_times": {"this_property": ["Our DFT code, r²SCAN DFPT Γ-point phonons, permittivity and Born charges with their ground state (52 atoms, 16 k-points): 33 min on 16 vCPUs (AMD EPYC)."]}}